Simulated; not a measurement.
{"formula": "MgZrAu6", "space_group": "C2/m", "property": "Bader charges", "method": {"name": "r²SCAN, with Bader's analysis of the density", "program": "our DFT code", "known_error": "In our tests on over 100 crystals, our DFT code's and VASP's mean charges of an element differed by 0.01 e in the median, and by about 0.3 e at most, in perchlorates, where our DFT code's match a calculation with all the electrons."}, "notes": ["A Bader charge is not an oxidation state: in a salt it's usually smaller, and in an alloy it also counts how the atoms share the space.", "Our own script averages the atoms' charges, and gives any maximum of the density on a bond between two like atoms of a non-metal or metalloid to those atoms.", "Electrons between the atoms, as in an electride, count as an atom's unless the density has a maximum there.", "The values leave out spin–orbit coupling."], "values": {"mean_charges_e": {"Mg": 1.65, "Zr": 1.87, "Au": -0.59}, "mean_basin_volumes_Å3": {"Mg": 5.7, "Zr": 12.9, "Au": 20.7}}, "structure": {"cell": {"a": 9.161, "b": 4.191, "c": 8.342, "beta": 117.13}, "sites": [["Mg", "2a", 0, 0, 0], ["Zr", "2c", 0, 0, 0.5], ["Au", "4i", 0.2499, 0, 0.3745], ["Au", "4i", 0.2504, 0, 0.8762], ["Au", "4i", 0.4988, 0, 0.2485]], "relaxed_in": "r²SCAN", "starting_structure": "a calculated one from the Alexandria database"}, "ground_state": {"method": "r²SCAN", "program": "our DFT code", "energy_above_hull_meV_per_atom": 32, "magnetic_order": "none"}, "run_times": {"this_property": ["Our DFT code, r²SCAN single point with Bader charges (8 atoms, 576 k-points): 12 s on 16 vCPUs (AMD EPYC)."]}}